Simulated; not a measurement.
{"material": "amorphous Ti₅₈Mo₂₄Si₁₂W₆", "nominal_atomic_percent": {"Mo": 24.0, "Si": 12.0, "Ti": 58.0, "W": 6.0}, "how_its_cells_were_made": "The learned potential PET-MAD-S 1.6 cooled 6 melts of about 100 atoms (starting temperature 2100 to 2300 K) at 23 to 26 K/ps, with its pressure corrected to DFT's, to 45% of their starting temperature, and then to 300 K in a few ps. VASP, in r²SCAN at one k-point, without spin, then relaxed each glass's atoms and volume at 0 K. So fast a quench leaves more disorder than a real glass has, and the composition may really crystallise or unmix.", "cell": "Number 5 of 6. One cell's values scatter about the glass's.", "atoms_in_the_cell": {"Mo": 24, "Si": 12, "Ti": 58, "W": 6}, "structure": {"method": "A learned potential's quench, relaxed in r²SCAN by VASP.", "cubic_cell_side_angstrom": 11.734, "positions_angstrom": {"Mo": [[1.56, 10.18, 8.87], [7.4, 8.78, 5.04], [8.26, 3.99, 2.91], [7.82, 1.42, 1.28], [10.21, 8.49, 6.2], [3.89, 9.81, 1.77], [2.86, 5.37, 7.72], [10.02, 3.94, 10.0], [5.23, 4.95, 10.44], [1.73, 5.52, 3.07], [8.98, 0.99, 6.42], [7.13, 0.85, 10.41], [9.18, 3.59, 5.4], [11.71, 7.82, 2.16], [6.1, 4.27, 4.35], [11.1, 3.29, 3.76], [1.65, 9.31, 6.11], [10.69, 8.41, 11.68], [1.84, 2.49, 4.22], [4.65, 6.99, 0.68], [1.98, 0.21, 6.31], [6.09, 1.81, 3.0], [0.1, 0.97, 1.78], [3.29, 1.09, 1.94]], "Si": [[3.93, 1.58, 7.84], [8.54, 8.62, 1.13], [7.45, 5.14, 6.71], [6.93, 6.36, 11.67], [9.84, 1.1, 11.63], [3.96, 3.42, 2.82], [5.83, 8.91, 7.09], [10.52, 6.51, 9.82], [4.88, 11.44, 3.39], [6.92, 2.13, 5.47], [5.46, 8.36, 3.06], [2.44, 1.99, 11.43]], "Ti": [[5.8, 6.81, 5.26], [5.74, 7.61, 9.66], [1.04, 8.18, 10.24], [0.09, 2.42, 10.68], [4.95, 2.41, 0.32], [2.79, 6.95, 5.7], [1.54, 0.93, 8.88], [1.24, 3.18, 1.78], [7.23, 10.36, 2.71], [11.23, 10.87, 10.72], [8.76, 1.26, 3.6], [11.22, 11.09, 7.11], [2.08, 2.86, 6.83], [5.86, 2.77, 9.42], [4.23, 1.53, 5.14], [4.26, 9.63, 5.13], [9.62, 0.78, 9.05], [9.99, 5.59, 7.35], [6.08, 4.47, 1.52], [2.46, 8.38, 3.43], [2.12, 7.45, 0.89], [7.92, 5.46, 9.4], [5.26, 3.6, 6.97], [0.15, 7.24, 4.78], [10.72, 5.53, 2.87], [2.96, 6.4, 10.06], [3.46, 4.47, 5.19], [4.28, 6.03, 3.04], [6.54, 11.31, 5.44], [9.57, 8.32, 3.39], [10.06, 10.81, 1.95], [11.38, 0.94, 4.67], [8.42, 10.67, 11.3], [0.49, 4.79, 5.78], [8.78, 6.29, 4.9], [10.13, 3.3, 1.21], [11.07, 2.48, 7.26], [8.35, 10.32, 7.65], [9.34, 6.06, 0.57], [8.37, 8.14, 10.27], [6.17, 10.24, 9.44], [4.19, 0.37, 10.11], [5.27, 6.09, 7.91], [10.52, 8.96, 8.76], [2.09, 11.21, 11.45], [0.53, 4.65, 8.79], [5.49, 11.55, 0.76], [6.18, 8.97, 0.3], [3.21, 4.67, 0.56], [3.71, 9.23, 10.64], [0.7, 7.19, 7.64], [7.88, 3.43, 11.29], [9.21, 10.63, 4.83], [8.2, 2.96, 7.97], [7.96, 7.58, 7.47], [3.15, 3.47, 9.54], [0.31, 5.4, 0.03], [1.0, 10.07, 1.56]], "W": [[4.12, 10.84, 7.59], [0.05, 10.03, 4.16], [3.45, 8.29, 8.07], [2.28, 11.35, 3.79], [6.37, 0.82, 7.75], [7.3, 6.71, 2.56]]}}, "density": {"method": "The volume that VASP's r²SCAN gave after the learned potential's quench.", "known_error": "Against 31 measured amorphous metals it was 3% high on average, and its root-mean-square error in a change was 9%.", "g_per_cm3": 6.7}, "resistivity": {"method": "Calculated by the Kubo–Greenwood formula, in r²SCAN without spin, by our plane-wave PAW DFT code, at 500 eV on a shifted 3×3×3 mesh. The formula's delta function is broadened to a half-width of 0.1 eV at 1/e of its height. The conductivity is averaged over the axes. The structure is VASP's relaxed one, with no thermal motion, so the temperature enters only by the Fermi function. Spin–orbit coupling, localisation beyond the cell, and a real sample's impurities, voids and surfaces are left out.", "known_error": "It narrowly missed our bar on 93 measured amorphous metals with under 40% of Mn, Fe and Co. It was about 10% low on average, and the root-mean-square error of the logarithm was 26% (32% among films), against 53% for one constant. By a split made afterwards, the 71 that are based on transition metals give 21% against 28%, with 83% of clearly different pairs in the right order, where our bar is 85%. All ten that measure over 300 µΩ cm came out at 0.4 to 0.7 of that. Only one of the 93 held nitrogen, and none was a boride or phosphide of an early transition metal.", "at_300_k_microohm_cm": 163.0, "at_other_broadenings_microohm_cm": {"0.05 eV": 174.0, "0.2 eV": 160.0, "0.4 eV": 153.0}, "notes_on_the_results": {"cautions": ["Among the checked alloys that were calculated at 100 to 200 µΩ cm, one constant did as well as this method (22%), so a small difference from another such alloy may not be real."]}}, "density_of_states": {"method": "Our sums over the same levels, in r²SCAN without spin, by our plane-wave PAW DFT code, each broadened by exp(−x²/s²) with s = 0.15 eV, and counting both spins.", "known_error": "It wasn't checked against measurements. A measured Sommerfeld coefficient is larger than the bare one, by the electrons' coupling to vibrations and spins.", "at_the_fermi_level_per_ev_and_atom": 0.93}, "run_times": ["r²SCAN ground state and Kubo–Greenwood sums in our DFT code (100 atoms): 264 s on 16 vCPUs (AMD EPYC)."]}